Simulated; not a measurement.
{"formula": "C6H2O2Cl4·3H2O", "space_group": "P-1", "property": "orbital make-up of the electronic states", "method": {"name": "r²SCAN+rVV10, with Löwdin's projections of the states", "program": "our DFT code", "known_error": "In our tests on 61 crystals, our DFT code and VASP agreed within 0.05 eV on a centre and 1 point on a share nine times in ten, but another choice of orbitals often changes a share by 10 to 60% of itself, and typically moves a centre by 0.1 eV, or by 0.3 for an early metal's d and 0.7 for a metal's p."}, "notes": ["Our DFT code projects the states on free atoms' orbitals, made orthogonal by Löwdin's method, and our own script averages over energy, so counts and shares are approximate.", "A shell's centre is the mean energy of the middle 80% of its filled states, over all its element's atoms, and its marks are the means around their 10% and 90% points. Its count includes its share of the bonds, so a formally empty shell has one too.", "Energies are from the valence-band top, and states are counted down to −12 eV. A shell may have gaps between its marks, so its centre is a mean and needn't be a level. Weight in a distant band can pull a mark far out, and the centre too.", "The shares of the highest filled and the lowest empty state are means over any states that are degenerate with them. Those within 0.3 eV can differ, since a flatter band nearby can outweigh that state.", "The rest of the states lies in shells that aren't named, such as most elements' outer s, or in no orbital, as between the atoms.", "The remaining notes are on the crystal's structure and ground state.", "In a crystal of molecules, the gap in r²SCAN+rVV10 was typically 35 to 45% narrower than by G₀W₀ in our tests."], "caution": "Some of these results are doubtful; see the notes after them.", "structure": {"cell": {"a": 6.543, "b": 9.425, "c": 9.42, "alpha": 108.59, "beta": 110.34, "gamma": 91.13}, "sites": [["C", "2i", 0.1547, 0.3014, 0.3404], ["C", "2i", 0.1671, 0.4507, 0.3414], ["C", "2i", 0.23, 0.276, 0.4867], ["C", "2i", 0.2492, 0.57, 0.4891], ["C", "2i", 0.3108, 0.3953, 0.6345], ["C", "2i", 0.3197, 0.5435, 0.6352], ["H", "2i", -0.02, 0.1047, 0.1906], ["H", "2i", 0.0459, 0.3875, 0.1046], ["H", "2i", 0.0878, 0.6646, 0.1543], ["H", "2i", 0.1408, 0.1383, 0.8939], ["H", "2i", 0.1809, 0.7924, 0.1089], ["H", "2i", 0.3342, 0.0543, 0.854], ["H", "2i", 0.3155, 0.9968, 0.0647], ["H", "2i", 0.391, 0.0227, 0.2466], ["O", "2i", 0.0472, 0.726, 0.0859], ["O", "2i", 0.0779, 0.1901, 0.1956], ["O", "2i", 0.1001, 0.4806, 0.2042], ["O", "2i", 0.2107, 0.0465, 0.8885], ["O", "2i", 0.3841, 0.9493, 0.1457], ["Cl", "2i", 0.2231, 0.0913, 0.4799], ["Cl", "2i", 0.2575, 0.7515, 0.4858], ["Cl", "2i", 0.4005, 0.3602, 0.8121], ["Cl", "2i", 0.4194, 0.6928, 0.8148]], "relaxed_in": "r²SCAN+rVV10", "starting_structure": "a measured one from the Crystallography Open Database"}, "values": {"filled_shells": {"C 2p": {"electrons_per_atom": 2.4, "centre_eV": -5.94, "lower_mark_eV": -10.2, "upper_mark_eV": -0.9}, "H 1s": {"electrons_per_atom": 0.4, "centre_eV": -8.25, "lower_mark_eV": -9.8, "upper_mark_eV": -5.1}, "O 2p": {"electrons_per_atom": 4.9, "centre_eV": -5.2, "lower_mark_eV": -9.1, "upper_mark_eV": -2.5}, "Cl 3p": {"electrons_per_atom": 5.0, "centre_eV": -3.94, "lower_mark_eV": -7.2, "upper_mark_eV": -2.0}}, "shares_within_0.3_eV_of_the_valence_band_top_percent": {"C 2p": 57, "O 2p": 26, "Cl 3p": 16, "the rest": 2}, "shares_within_0.3_eV_of_the_conduction_band_bottom_percent": {"Cl 3p": 33, "C 2p": 30, "O 2p": 2, "H 1s": 2, "the rest": 32}, "shares_of_the_highest_filled_state_percent": {"C 2p": 58, "O 2p": 25, "Cl 3p": 16, "the rest": 1}, "shares_of_the_lowest_empty_state_percent": {"Cl 3p": 29, "C 2p": 24, "H 1s": 9, "O 2p": 2, "the rest": 37}}, "ground_state": {"method": "r²SCAN+rVV10", "program": "our DFT code", "energy_above_hull_meV_per_atom": 156, "magnetic_order": "none"}, "notes_on_the_results": {"notes": ["What a shell has below the lowest energy that is counted, as in the 2s bands of N, O and F, is left out, so its count can be short. That limit may run through a band here, so the marks and centres of C 2p may depend on it."]}, "run_times": {"this_property": ["Our DFT code, r²SCAN+rVV10 single point with density of states (46 atoms, 36 k-points, 441-point k-mesh for the density of states): 99 s on 16 vCPUs (AMD EPYC)."]}}